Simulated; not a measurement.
{"formula": "C12H18N4O2", "space_group": "C2/c", "property": "spin–orbit splittings at the band edges", "method": {"name": "r²SCAN with spin–orbit coupling", "program": "dft", "known_error": "In our tests on 11 semiconductors with no atom heavier than tellurium, r²SCAN's split-off energies were typically 5% under the measured ones (in Carrier and Wei, arXiv:cond-mat/0403409), while its gaps are usually too narrow, and its spin splittings have had only one test against measurement (Sakano et al., arXiv:1205.3005)."}, "notes": ["The bands, and so the gap, were made self-consistent with spin–orbit coupling, with no atom moved.", "The crystal has an inversion, which with time reversal keeps every level twofold, so no band's spins are split.", "Coordinates of k are in the reciprocal axes of the conventional cell.", "The remaining notes are on the crystal's structure and ground state.", "In a crystal of molecules, the gap in r²SCAN+rVV10 was typically 35 to 45% narrower than by G₀W₀ in our tests."], "values": {"r²SCAN_gap_without_the_coupling_eV": 3.74, "r²SCAN_gap_with_the_coupling_eV": 3.74, "valence_top_at": "zone-boundary point k = (1, 0, 0)", "conduction_bottom_at": "zone-boundary point k = (1, 0, 0)", "valence_spin_splitting_meV": 0, "valence_spin_splitting_coefficient_α_eV_Å": 0, "conduction_spin_splitting_meV": 0, "conduction_spin_splitting_coefficient_α_eV_Å": 0}, "structure": {"cell": {"a": 15.589, "b": 9.235, "c": 9.148, "beta": 118.66}, "sites": [["C", "8f", 0.005, 0.203, 0.3328], ["C", "8f", 0.0329, 0.2175, 0.9657], ["C", "8f", 0.0587, 0.1594, 0.5937], ["C", "8f", 0.1313, 0.4786, 0.2721], ["C", "8f", 0.1555, 0.3264, 0.2394], ["C", "8f", 0.2232, 0.4331, 0.875], ["H", "8f", 0.0773, 0.2404, 0.9075], ["H", "8f", 0.0881, 0.4738, 0.3376], ["H", "8f", 0.0871, 0.4665, 0.6529], ["H", "8f", 0.1084, 0.1201, 0.7172], ["H", "8f", 0.1716, 0.0488, 0.4561], ["H", "8f", 0.1975, 0.2667, 0.3552], ["H", "8f", 0.1988, 0.3328, 0.175], ["H", "8f", 0.2028, 0.3202, 0.8788], ["H", "8f", 0.2312, 0.0656, 0.1864], ["O", "8f", 0.2231, 0.0162, 0.9586], ["N", "8f", 0.0668, 0.2447, 0.1317], ["N", "8f", 0.0819, 0.1517, 0.4675]], "relaxed_in": "r²SCAN+rVV10", "starting_structure": "a measured one from the Crystallography Open Database"}, "ground_state": {"method": "r²SCAN+rVV10", "program": "dft", "energy_above_hull_meV_per_atom": 173, "magnetic_order": "none"}, "notes_on_the_results": {"notes": ["Without the coupling, neither edge is a threefold level that lies clear of the other bands, so no split-off energy is given.", "The remaining notes are on the crystal's structure and ground state.", "Its volume ends 6% smaller than in the measured structure from which it began. The calculation leaves out thermal and zero-point expansion."]}, "run_times": {"this_property": ["r²SCAN single point, 2 runs (72 atoms): 6 s (24 k-points) and 9 s (4×4×4 k-mesh) on 16 vCPUs (AMD EPYC).", "r²SCAN single point with band energies, 2 runs (72 atoms, 24 k-points): 9 s (bands at 11 k-points) and 33 s (bands at 51 k-points) on 16 vCPUs.", "r²SCAN+SOC single point with band energies (72 atoms, 24 k-points, with a search for the band edges over many further k-points): 43 s on 16 vCPUs (Intel Xeon).", "Together these used 27 vCPU-minutes."]}}